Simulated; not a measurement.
{"material": "amorphous SiO₂/largely crystalline HfO₂ with an oxide layer of 75% Sc and 25% Sm", "family": "dipole layers between amorphous silica and largely crystalline hafnia", "design": {"dopant": "Sm", "codopant": "Sc", "share": 75}, "added_cations_1e14_per_cm2": {"Sc": 5.44, "Sm": 1.81}, "method": "Learned potentials made this structure. NEP89 quenched the two films, and PET-MAD relaxed them, and then, with every mass set to 25 u, melted the middle of the stack at 5000 K, held it at 3200 K for 4.5 ps, cooled it to 1400 K in 9 ps and then to 100 K, and relaxed it. r²SCAN in our DFT code at 500 eV (PAW, Γ point, dipole correction) then relaxed it for up to 12 steps, towards 0.12 eV/Å. Atoms tagged 0 stayed where the potentials put them, and those tagged 2 moved as one body. The undoped stacks' and crystalline oxides' values were calculated beforehand in our DFT code, with the same PAW files. A threshold shift is the vacuum step of a blank, which is the same stack with a layer of HfO₂, less this stack's. The learned potential is poor for open 4f shells, so it melted Y in place of Sm, and only the DFT relaxation tells the two apart. There Sm is trivalent, with its 4f electrons held in the core, so their levels are left out of the gap.", "check_against_measurements": "This method missed its check: for six elements, differences between mean shifts were 0.32 V off, where 0.25 was allowed and predicting no change gives 0.44. That supports a large change's direction, and not its size. The other quantities are unchecked. Measured with Sc alone, in other stacks: −0.05 V for a whole film of its oxide, with fixed charge taken out (Adachi et al., ECS Transactions 11(4), 157, 2007). No measured shift was compared for Sm.", "limits": "There is no silicon channel, gate metal or fixed charge, and the layer was put at the interface by hand. The potentials have no explicit long-range electrostatics. PET-MAD's energies favour large dipoles more than r²SCAN's do, so it probably exaggerates differences between layers. The slab's free faces can set its gap. The melt's height is fixed by an assumed volume for each oxide, which the added thickness mostly repeats.", "note": "This is one small glass. Its step scatters from glass to glass by 0.6 to 1.2 V, depending on the layer, so only the mean of many is a prediction. A state's shares are as our DFT code divides it among the atoms, and another division would give other shares.", "caution": "Some of these results are doubtful; see the notes after them.", "zero_of_the_shifts": "The blank only adds HfO₂ to HfO₂, which should shift nothing, yet its vacuum step lies 0.26 ± 0.05 V from that of the stack with no layer, for an unknown cause. So the zero of these shifts is unsure by about that much, and those from the blank were mostly more negative than the measured ones. This layer's mean shift is negative from the blank and positive from the stack with no layer, so the calculation doesn't show which way it moves a threshold.", "threshold_shift_of_all_cells_V": {"mean": -0.193, "standard_error": 0.064, "cells": 128, "mean_from_the_stack_with_no_layer": 0.072}, "r2SCAN": {"vacuum_step_hafnia_less_silica_eV": -1.764, "slab_gap_eV": 3.875, "highest_filled_state_shares": {"Si": 0.03, "O": 0.94, "Hf": 0.02, "Sm": 0.0, "Sc": 0.0}, "lowest_empty_state_shares": {"Si": 0.0, "O": 0.39, "Hf": 0.45, "Sm": 0.0, "Sc": 0.16}, "threshold_shift_V": 0.159, "largest_force_left_eV_per_angstrom": 0.093, "dopants": {"Sc": {"effective_coordination_number": 4.92, "oxygen_bond_angstrom": 2.076, "share_of_its_oxygens_on_Si": 0.41, "share_of_its_oxygens_on_Hf": 0.7}, "Sm": {"effective_coordination_number": 6.69, "oxygen_bond_angstrom": 2.437, "share_of_its_oxygens_on_Si": 0.81, "share_of_its_oxygens_on_Hf": 0.38}}, "Si_O_Si_bridges": 39, "oxygens_on_one_Si": 18, "O_O_bonds": 0}, "structure_from_the_learned_potentials": {"cell_angstrom": [10.5, 10.5, 29.0], "elements": "Si Si O O Si O O Si O Si Si Si O O O O Si Si O O O O Si O O O O O Si O Si O O O O O Si O Si O Si O O O O O O O O O Si O Si Si Si Si O Si O O O O O Si Si O O O O O O Si O Hf O Hf O O O O O O O O O Hf O Hf Hf O O O O O O Hf Hf O Hf Hf O O O O O O Hf Hf O Hf Hf Hf O O Hf O Hf O O Hf O Hf O O Hf Hf O Hf O O O O O O Hf O O O O Hf O Hf O O O O Sm O O O O O O Sm O Sc O O Sc Sc Sc O Sc Sc", "tags": "01100001000110100010110101011010010101101011100000010111000111101101010122212111112121121221121211112112222111212221222222221211222111221122111111111111111111111111", "positions_angstrom": [[4.136, 7.156, 6.377], [4.72, 1.653, 11.977], [7.402, 1.702, 10.302], [8.192, 3.64, 8.696], [0.783, 10.255, 6.029], [3.46, 0.611, 9.061], [5.888, 6.121, 8.596], [4.175, 6.189, 11.561], [10.328, 5.417, 7.974], [1.398, 2.364, 6.523], [1.23, 7.497, 5.948], [8.813, 6.666, 12.874], [5.735, 0.382, 11.615], [1.045, 3.868, 6.099], [2.681, 9.12, 10.849], [9.166, 0.664, 8.894], [3.33, 0.616, 7.454], [4.938, 7.411, 8.993], [7.891, 2.743, 13.959], [4.761, 0.127, 6.915], [2.725, 2.249, 15.544], [1.01, 1.189, 14.221], [5.347, 4.935, 7.574], [1.588, 10.491, 16.67], [4.253, 4.158, 8.483], [10.425, 6.484, 12.68], [7.31, 9.97, 7.13], [1.002, 6.428, 10.125], [7.321, 0.332, 11.18], [4.71, 5.647, 6.258], [8.371, 2.979, 10.16], [0.608, 2.029, 7.904], [0.932, 1.259, 5.394], [1.058, 0.539, 10.142], [3.703, 7.352, 7.936], [3.334, 5.158, 10.639], [5.804, 9.42, 7.199], [4.722, 2.834, 10.839], [8.603, 3.814, 13.039], [8.168, 1.87, 6.749], [0.056, 1.459, 9.299], [9.794, 10.191, 6.626], [8.298, 0.463, 12.468], [4.986, 1.989, 13.523], [5.006, 5.315, 12.583], [0.265, 6.257, 5.505], [1.03, 7.616, 7.578], [5.348, 8.243, 6.13], [2.071, 10.156, 7.048], [5.714, 8.797, 8.702], [7.937, 3.423, 7.122], [9.993, 2.651, 10.267], [8.584, 0.428, 7.373], [2.622, 0.156, 10.405], [3.653, 3.694, 9.932], [8.821, 8.313, 10.573], [6.418, 3.913, 6.945], [10.377, 4.962, 6.412], [2.784, 7.264, 5.521], [4.796, 7.325, 10.594], [8.213, 7.034, 11.387], [8.173, 3.91, 11.449], [5.316, 7.464, 13.9], [0.256, 6.779, 8.743], [2.14, 0.731, 15.333], [8.161, 7.811, 13.854], [2.973, 2.084, 6.824], [7.668, 9.454, 10.403], [0.846, 8.879, 5.178], [9.471, 7.746, 9.177], [8.918, 4.305, 6.167], [6.675, 8.111, 14.522], [3.554, 0.358, 23.758], [10.174, 7.355, 22.294], [6.04, 2.106, 21.994], [8.62, 5.545, 19.724], [6.038, 5.605, 22.001], [4.578, 7.429, 20.172], [7.52, 3.999, 19.482], [10.223, 9.048, 18.261], [4.929, 6.047, 17.983], [4.391, 3.807, 20.085], [0.789, 9.104, 22.002], [8.266, 5.301, 13.549], [0.787, 5.606, 22.008], [0.545, 3.948, 18.172], [10.063, 3.939, 20.161], [2.261, 2.106, 23.386], [8.621, 2.329, 19.697], [8.803, 3.854, 23.763], [8.764, 2.111, 21.799], [6.429, 1.31, 16.136], [4.423, 1.801, 17.792], [3.517, 2.113, 21.802], [6.736, 7.663, 16.088], [10.174, 3.856, 22.291], [5.98, 0.507, 17.917], [9.991, 8.984, 11.5], [1.172, 3.317, 14.539], [7.501, 0.818, 14.435], [6.039, 9.105, 21.999], [9.826, 5.677, 18.112], [7.056, 1.346, 19.236], [3.515, 9.104, 21.805], [3.552, 3.855, 23.761], [8.761, 5.604, 21.806], [2.26, 5.604, 23.391], [3.542, 9.195, 19.7], [4.692, 9.201, 17.823], [8.775, 9.04, 19.593], [2.26, 9.104, 23.389], [3.525, 1.984, 19.565], [8.803, 0.358, 23.753], [8.801, 7.355, 23.764], [7.509, 9.104, 23.387], [1.91, 5.453, 18.843], [10.177, 0.356, 22.286], [6.362, 3.854, 23.812], [3.512, 5.604, 21.804], [7.511, 2.106, 23.383], [3.552, 7.354, 23.759], [4.927, 0.356, 22.288], [6.364, 0.357, 23.812], [1.112, 3.854, 23.818], [3.785, 5.617, 19.496], [7.509, 5.604, 23.389], [0.633, 4.082, 16.199], [3.976, 5.784, 14.295], [1.114, 0.356, 23.812], [1.111, 7.357, 23.822], [6.361, 7.356, 23.815], [9.853, 2.202, 18.108], [2.214, 0.199, 19.647], [1.857, 2.545, 18.711], [4.923, 3.855, 22.287], [8.763, 9.102, 21.804], [4.684, 4.419, 15.455], [9.997, 7.348, 20.209], [0.789, 2.107, 21.999], [4.924, 7.353, 22.288], [7.257, 9.414, 18.328], [6.128, 7.621, 17.925], [9.711, 0.366, 20.107], [7.511, 7.175, 19.348], [6.327, 9.678, 14.271], [3.398, 10.247, 14.994], [1.128, 4.585, 11.424], [2.163, 3.129, 10.069], [2.332, 4.519, 13.518], [3.262, 0.876, 11.772], [10.255, 3.561, 13.041], [4.77, 0.298, 20.076], [3.105, 7.324, 15.347], [3.732, 9.085, 13.144], [9.139, 10.489, 14.923], [3.018, 8.792, 16.532], [3.047, 6.977, 12.472], [2.392, 8.136, 18.402], [4.757, 2.522, 15.532], [0.62, 7.197, 18.554], [1.194, 7.904, 11.79], [1.443, 9.136, 13.33], [0.619, 0.538, 18.441], [10.219, 10.202, 13.32]]}, "structure_after_r2SCAN": {"cell_angstrom": [10.5, 10.5, 29.0], "elements": "Si Si O O Si O O Si O Si Si Si O O O O Si Si O O O O Si O O O O O Si O Si O O O O O Si O Si O Si O O O O O O O O O Si O Si Si Si Si O Si O O O O O Si Si O O O O O O Si O Hf O Hf O O O O O O O O O Hf O Hf Hf O O O O O O Hf Hf O Hf Hf O O O O O O Hf Hf O Hf Hf Hf O O Hf O Hf O O Hf O Hf O O Hf Hf O Hf O O O O O O Hf O O O O Hf O Hf O O O O Sm O O O O O O Sm O Sc O O Sc Sc Sc O Sc Sc", "tags": "01100001000110100010110101011010010101101011100000010111000111101101010122212111112121121221121211112112222111212221222222221211222111221122111111111111111111111111", "positions_angstrom": [[4.136, 7.156, 6.377], [4.687, 1.682, 11.919], [7.349, 1.702, 10.254], [8.192, 3.64, 8.696], [0.783, 10.255, 6.029], [3.46, 0.611, 9.061], [5.888, 6.121, 8.596], [4.108, 6.187, 11.513], [10.328, 5.417, 7.974], [1.398, 2.364, 6.523], [1.23, 7.497, 5.948], [8.743, 6.741, 12.856], [5.648, 0.363, 11.525], [1.045, 3.868, 6.099], [2.665, 9.162, 10.869], [9.166, 0.664, 8.894], [3.33, 0.616, 7.454], [4.938, 7.411, 8.993], [7.739, 2.822, 13.904], [4.761, 0.127, 6.915], [2.562, 2.35, 15.377], [0.872, 1.295, 13.997], [5.347, 4.935, 7.574], [1.388, 10.621, 16.434], [4.253, 4.158, 8.483], [10.347, 6.566, 12.706], [7.31, 9.97, 7.13], [0.985, 6.493, 10.132], [7.248, 0.328, 11.12], [4.71, 5.647, 6.258], [8.324, 2.976, 10.151], [0.608, 2.029, 7.904], [0.932, 1.259, 5.394], [1.032, 0.552, 10.14], [3.703, 7.352, 7.936], [3.285, 5.17, 10.57], [5.804, 9.42, 7.199], [4.718, 2.87, 10.806], [8.455, 3.898, 12.998], [8.168, 1.87, 6.749], [0.04, 1.47, 9.292], [9.794, 10.191, 6.626], [8.179, 0.482, 12.433], [4.997, 1.978, 13.46], [4.919, 5.293, 12.534], [0.265, 6.257, 5.505], [1.03, 7.616, 7.578], [5.348, 8.243, 6.13], [2.071, 10.156, 7.048], [5.714, 8.797, 8.702], [7.937, 3.423, 7.122], [9.956, 2.653, 10.275], [8.584, 0.428, 7.373], [2.595, 0.187, 10.393], [3.632, 3.7, 9.902], [8.797, 8.334, 10.523], [6.418, 3.913, 6.945], [10.377, 4.962, 6.412], [2.784, 7.264, 5.521], [4.771, 7.337, 10.59], [8.161, 7.085, 11.36], [8.071, 3.944, 11.396], [5.345, 7.428, 13.788], [0.256, 6.779, 8.743], [1.993, 0.839, 15.106], [8.131, 7.918, 13.831], [2.973, 2.084, 6.824], [7.632, 9.466, 10.345], [0.846, 8.879, 5.178], [9.443, 7.732, 9.143], [8.918, 4.305, 6.167], [6.621, 8.164, 14.462], [3.296, 0.62, 23.494], [9.915, 7.618, 22.03], [5.782, 2.368, 21.73], [8.363, 5.77, 19.458], [5.779, 5.867, 21.738], [4.348, 7.687, 19.907], [7.287, 4.212, 19.169], [9.949, 9.292, 17.989], [4.661, 6.238, 17.77], [4.102, 4.071, 19.829], [0.53, 9.366, 21.738], [8.123, 5.391, 13.496], [0.528, 5.869, 21.744], [0.299, 4.193, 17.926], [9.818, 4.187, 19.91], [2.002, 2.369, 23.122], [8.396, 2.565, 19.433], [8.544, 4.117, 23.499], [8.505, 2.373, 21.535], [6.27, 1.402, 16.055], [4.224, 2.036, 17.588], [3.258, 2.375, 21.538], [6.631, 7.762, 16.033], [9.915, 4.118, 22.027], [5.734, 0.682, 17.84], [9.946, 9.026, 11.454], [1.054, 3.437, 14.416], [7.347, 0.906, 14.374], [5.78, 9.367, 21.735], [9.547, 5.91, 17.84], [6.876, 1.456, 19.155], [3.256, 9.366, 21.542], [3.293, 4.117, 23.497], [8.502, 5.867, 21.542], [2.001, 5.867, 23.127], [3.255, 9.439, 19.449], [4.435, 9.409, 17.634], [8.539, 9.296, 19.35], [2.001, 9.366, 23.126], [3.254, 2.244, 19.309], [8.544, 0.62, 23.489], [8.542, 7.618, 23.5], [7.25, 9.366, 23.123], [1.619, 5.693, 18.602], [9.918, 0.618, 22.022], [6.103, 4.116, 23.548], [3.253, 5.867, 21.54], [7.252, 2.369, 23.119], [3.292, 7.617, 23.495], [4.668, 0.618, 22.024], [6.105, 0.62, 23.548], [0.853, 4.116, 23.554], [3.484, 5.876, 19.256], [7.25, 5.866, 23.125], [0.5, 4.344, 15.988], [3.915, 5.845, 14.221], [0.855, 0.619, 23.548], [0.852, 7.62, 23.558], [6.102, 7.618, 23.551], [9.606, 2.433, 17.83], [1.96, 0.457, 19.38], [1.614, 2.778, 18.414], [4.664, 4.117, 22.023], [8.504, 9.364, 21.54], [4.552, 4.482, 15.407], [9.76, 7.6, 19.936], [0.53, 2.37, 21.735], [4.665, 7.616, 22.024], [7.008, 9.597, 18.114], [5.853, 7.81, 17.808], [9.521, 0.612, 19.851], [7.241, 7.404, 19.212], [6.193, 9.712, 14.168], [3.3, 10.401, 14.855], [1.014, 4.558, 11.304], [2.162, 3.094, 9.99], [2.242, 4.577, 13.401], [3.215, 0.948, 11.739], [10.092, 3.645, 13.004], [4.506, 0.544, 19.822], [3.096, 7.448, 15.209], [3.871, 9.17, 13.024], [8.99, 10.622, 14.903], [2.815, 8.946, 16.317], [3.004, 7.004, 12.423], [2.131, 8.326, 18.192], [4.608, 2.593, 15.458], [0.323, 7.437, 18.245], [1.152, 7.957, 11.86], [1.318, 9.194, 13.375], [0.371, 0.776, 18.15], [10.082, 10.223, 13.301]]}, "notes_on_the_results": {"known_limit": "Where our DFT code holds a lanthanide's 4f shell in the core, it uses pslibrary's PAW files with an added f projector. That projector was set by agreement with VASP, so a repeat in VASP isn't wholly independent. "}, "run_times": ["melt and quench of 2 cells with the learned potential PET-MAD, 64 runs (164 atoms): 2,531 to 5,647 s each on 4 vCPUs (AMD EPYC, Intel Xeon).", "r²SCAN relaxation in our DFT code, 128 runs (164 atoms): 131 to 772 s each on 16 vCPUs (AMD EPYC, Intel Xeon).", "HSE06 single point in our DFT code, 4 runs (164 atoms): 539 to 1,003 s each on 16 vCPUs (AMD EPYC, Intel Xeon)."]}